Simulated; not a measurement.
{"formula": "La2Cu3Zn", "space_group": "Fmmm", "property": "plasma frequency and Fermi velocity", "method": {"name": "r²SCAN", "program": "The DFT code and BoltzTraP2 26.3.1", "known_error": "In our tests on 28 metals, its plasma frequencies missed the measured ones by 13% in the median and were mostly too high, most of all in the magnets Fe and FeSn, at 1.7 and 2.6 times the measured."}, "notes": ["BoltzTraP2 interpolated the bands from 2657 irreducible k-points. The sums over the Fermi surface are at 300 K, without spin–orbit coupling. The plasma frequency is Drude's, unscreened. All electrons are taken to have one mean free path λ, which isn't calculated. Correlations that make electrons heavier are left out."], "structure": {"cell": {"a": 7.734, "b": 8.72, "c": 15.088}, "sites": [["La", "8f", 0.25, 0.25, 0.25], ["La", "8g", 0.2443, 0, 0], ["Cu", "8i", 0, 0, 0.1662], ["Cu", "16m", 0, 0.2501, 0.0831], ["Zn", "8i", 0, 0, 0.3339]], "relaxed_in": "r²SCAN", "starting_structure": "a calculated one from the Alexandria database"}, "values": {"plasma_frequency_eV": 4.54, "rms_fermi_velocity_1e5_m_per_s": 5.36, "resistivity_times_mean_free_path_1e-16_ohm_m2": 13.6, "lowest_plasma_frequency_eV": 3.97, "highest_plasma_frequency_eV": 4.82, "resistivity_times_mean_free_path_along_best_axis_1e-16_ohm_m2": 12.3, "resistivity_times_mean_free_path_along_worst_axis_1e-16_ohm_m2": 16.8}, "ground_state": {"method": "r²SCAN", "program": "dft", "energy_above_hull_meV_per_atom": 14, "magnetic_order": "none"}, "notes_on_the_results": {"notes": ["The plasma frequency is 4.82 eV along c, 4.79 along b and 3.97 along a, with a root mean square of 4.54. On their own k-mesh, these sums have 0.58 states per eV and atom at the Fermi level.", "The resistivity times λ is 12.3 × 10⁻¹⁶ Ω m² along b, 12.4 along c and 16.8 along a, with a harmonic mean of 13.6."]}, "run_times": {"this_property": ["r²SCAN single point with band energies, 12 runs (12 atoms, 192 k-points): from 12 s (bands at 62 k-points) to 71 s (bands at 886 k-points) on 16 vCPUs, summing to 7.5 min.", "BoltzTraP2, band interpolation and Boltzmann transport, 5 runs (12 atoms, 9 bands): from 4 s (62 irreducible k-points) to 48 s (2,657 irreducible k-points) on 4 vCPUs (AMD EPYC), summing to 74 s.", "Together these used 2.1 vCPU-hours."]}}